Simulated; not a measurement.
{"formula": "K2Mn2(P2O7)F2", "space_group": "Pbcn", "property": "electric field gradients and quadrupole couplings", "method": {"name": "r²SCAN+U (U = 1.7 eV on Mn)", "program": "dft", "known_error": "In our tests on 74 crystals, none a known magnet or with a U, 83 quadrupole couplings lay typically 10% from the measured ones, but small ones can be far off, and in four salts with nearly degenerate d orbitals Fe's Mössbauer splittings were mostly 1.6 to 3 times too large."}, "notes": ["The gradients are for atoms at rest. Vzz is the tensor's principal value of largest size. A coupling is the size of eQVzz/h, for the isotope's tabulated quadrupole moment Q (Stone, IAEA, INDC(NDS)-0833, 2021). A site's number counts its element's sites in the structure's order.", "The gradients are those of the magnetic state, whose order, uneven filling of the orbitals or slight distortion can give a site a gradient or an asymmetry that the structure's symmetry forbids. Where it makes a site's atoms differ, the largest is given. An NQR line leaves out the hyperfine field of that order, which would split it.", "The remaining notes are on the crystal's structure and ground state.", "In our tests on oxides of divalent Mn or Ni, the gap in r²SCAN with a U was mostly too narrow, by up to 1.8 eV.", "r²SCAN+U can choose the wrong magnetic order, or give one to a crystal that really has none."], "caution": "Some of these results are doubtful; see the notes after them.", "values": {"sites": {"K": {"Vzz_1e21_V_per_m2": 2.17, "asymmetry": 0.86, "isotope": "39K", "quadrupole_coupling_size_MHz": 3.17, "highest_NQR_line_MHz": 1.77}, "Mn1": {"Vzz_1e21_V_per_m2": -2.93, "asymmetry": 0.15, "Vzz_axis": "at 36° to its shortest bond (to F)", "isotope": "55Mn", "quadrupole_coupling_size_MHz": 23.4, "highest_NQR_line_MHz": 6.99}, "Mn2": {"Vzz_1e21_V_per_m2": 2.46, "asymmetry": 0.79, "Vzz_axis": "at 86° to its shortest bond (to F)", "isotope": "55Mn", "quadrupole_coupling_size_MHz": 19.7, "highest_NQR_line_MHz": 5.39}, "P": {"Vzz_1e21_V_per_m2": 6.25, "asymmetry": 0.17}, "O1": {"Vzz_1e21_V_per_m2": 12.4, "asymmetry": 0.51, "isotope": "17O", "quadrupole_coupling_size_MHz": 7.67, "highest_NQR_line_MHz": 2.2}, "O2": {"Vzz_1e21_V_per_m2": 9.07, "asymmetry": 0.36, "isotope": "17O", "quadrupole_coupling_size_MHz": 5.61, "highest_NQR_line_MHz": 1.64}, "O3": {"Vzz_1e21_V_per_m2": 8.42, "asymmetry": 0.28, "isotope": "17O", "quadrupole_coupling_size_MHz": 5.21, "highest_NQR_line_MHz": 1.54}, "O4": {"Vzz_1e21_V_per_m2": 8.93, "asymmetry": 0.19, "isotope": "17O", "quadrupole_coupling_size_MHz": 5.53, "highest_NQR_line_MHz": 1.65}, "F": {"Vzz_1e21_V_per_m2": -3.39, "asymmetry": 0.89}}}, "structure": {"cell": {"a": 6.903, "b": 11.308, "c": 10.636}, "sites": [["K", "8d", -0.0022, 0.3257, 0.0632], ["Mn", "4a", 0, 0, 0], ["Mn", "4c", 0, 0.8339, 0.25], ["P", "8d", 0.2156, 0.4219, 0.7499], ["O", "4c", 0, 0.5184, 0.25], ["O", "8d", 0.1738, 0.014, 0.8272], ["O", "8d", 0.1996, 0.3024, 0.8144], ["O", "8d", 0.2224, 0.0871, 0.1137], ["F", "8d", 0.1221, 0.1551, 0.5721]], "relaxed_in": "r²SCAN+U (U = 1.7 eV on Mn)", "starting_structure": "a measured one from the Crystallography Open Database"}, "ground_state": {"method": "r²SCAN+U", "program": "dft", "energy_above_hull_meV_per_atom": 0, "magnetic_order": "antiferromagnetic", "kind_of_order_is_decided_in_this_method": false}, "notes_on_the_results": {"notes": ["By Löwdin's projections, Mn1's d orbitals hold 5.20 electrons, and dxy + dx²−y² − (dxz + dyz)/2 − dz² is −0.02, with z along the axis of Vzz; Mn2's d orbitals hold 5.21 electrons, and dxy + dx²−y² − (dxz + dyz)/2 − dz² is +0.02, with z along the axis of Vzz. These counts move charge from anions to cations, so they compare only between sites with like neighbours, and to about 0.03 electron. A positive imbalance makes Vzz more positive, but uneven p orbitals, which aren't counted, often outweigh it.", "Where the asymmetry is near 1, Vzz's sign and axis say little.", "The remaining notes are on the crystal's structure and ground state.", "The magnetic order is undecided, since the lowest states are too close to rank with confidence."]}, "run_times": {"this_property": ["r²SCAN+U single point with electric field gradients (60 atoms, 54 k-points, spin-polarised): 2.2 min on 16 vCPUs (AMD EPYC).", "r²SCAN+U single point (60 atoms, 54 k-points, spin-polarised): 2.6 min on 16 vCPUs (AMD EPYC).", "Together these used 76 vCPU-minutes."]}}